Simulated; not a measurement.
{"formula": "KAl3(SO4)2(OH)6", "space_group": "R-3m", "property": "relaxed structure and ground state", "method": {"name": "vdW-DF3-opt2", "program": "VASP 6.6.1", "in_general": "The crystal is relaxed with density functional theory in VASP, a plane-wave PAW code, using vdW-DF3-opt2, a nonlocal van der Waals functional, with spin. DFT starts from a learned potential's guess (PET-MAD or PET-OMat) where that lies near the starting structure, and from the starting structure too where the guess goes far. A few collinear magnetic orders are tried wherever a moment survives, and the relaxation keeps the starting symmetry unless such an order lowers it. All this is at 0 K, for perfectly ordered crystals, without zero-point energy, spin–orbit coupling or a Hubbard U. VASP gives the energies, forces and stresses, and our own optimiser moves the atoms and the cell, with the stress corrected for the finite cutoff."}, "values": {"volume_Å3_per_atom": 9.31, "density_g_per_cm3": 2.84, "formation_energy_eV_per_atom": -1.968, "band_gap_eV": 5.6, "least_direct_gap_eV": 6.1, "magnetic_order": "none"}, "structure": {"cell": {"a": 7.01, "c": 17.072}, "sites": [["K", "3a", 0, 0, 0], ["Al", "9d", 0.5, 0, 0.5], ["H", "18h", 0.1355, 0.8645, 0.5539], ["S", "6c", 0, 0, 0.3059], ["O", "6c", 0, 0, 0.3923], ["O", "18h", 0.116, 0.884, 0.7237], ["O", "18h", 0.1263, 0.8737, 0.1399]], "relaxed_in": "vdW-DF3-opt2", "starting_structure": "a measured one from the Crystallography Open Database", "before_relaxation": {"space_group": "R-3m", "cell": {"a": 7.02, "c": 17.223}, "sites": [["K", "3a", 0, 0, 0], ["Al", "9d", 0.5, 0, 0.5], ["H", "18h", 0.1593, 0.8407, 0.5467], ["S", "6c", 0, 0, 0.3029], ["O", "6c", 0, 0, 0.3871], ["O", "18h", 0.1155, 0.8845, 0.7266], ["O", "18h", 0.1259, 0.8741, 0.1426]]}}, "measured": ["Measured at an unlisted temperature: a = 7.020 Å and c = 17.223 Å (Neues Jahrbuch für Mineralogie, Monatshefte, page 406, 1976; COD 9009284). The relaxed volume is 1.2% smaller. In the measured cell, the relaxed fractional coordinates put every atom but H within 0.09 Å of its measured place, and every H within 0.32 Å. A measured place of H is often rough, above all where it was found with X-rays, which hardly see H and put it too near the atom that it is bonded to."], "notes_on_the_results": {"notes": ["Relaxed KAl₃(SO₄)₂(OH)₆: space group R-3m, 26 atoms in the primitive cell, 9.31 Å³ per atom, 2.84 g/cm³", "Neighbours: K has 12 O (6 at 2.81 and 6 at 2.84 Å) [distorted KO₁₂ icosahedron]. Al has 6 O (4 at 1.88 and 2 at 1.97 Å) [AlO₆ octahedron]. H has 1 O at 0.98 Å, and faces 1 O at 1.88 Å (O–H···O 179°). S has 4 O (1 at 1.47 and 3 at 1.50 Å). O1 has 1 S at 1.47 Å. O2 has 1 S at 1.50 Å, 1 Al at 1.97 Å (S–O–Al 128°) and 1 K at 2.81 Å. O3 has 1 H at 0.98 Å, 2 Al at 1.88 Å (Al–O–Al 137°) and 1 K at 2.84 Å. The shortest K–Al distance is 3.49 Å and Al–Al 3.50 Å.", "DFT ends in this structure both from the starting structure and from a learned potential's guess.", "Formation energy: −1.968 eV per atom, from bcc K (space group Im-3m), fcc Al (space group Fm-3m), H₂ molecules, orthorhombic S₈ (space group Fddd) and O₂ molecules.", "Magnetism: no moments survive from a start with parallel spins.", "Band gap (vdW-DF3-opt2): 5.60 eV, indirect, from the zone-boundary point k = (0.5, 0, 0.5) to Γ. The least direct gap is 6.10 eV, at Γ. Here k is in the reciprocal axes of the conventional cell."]}, "run_times": {"this_calculation": ["VASP, vdW-DF3-opt2 single point, 3 runs (26 atoms): from 41 s (3×3×3 k-mesh, spin-polarised, light settings) to 68 s (108 k-points) on 32 vCPUs, summing to 2.8 min.", "The learned potential PET-OMat, finite-difference Hessian to precondition DFT's relaxation, 2 runs (26 atoms): 16 to 19 s each on 4 vCPUs (Intel Xeon).", "VASP, vdW-DF3-opt2 relaxation, 2 runs (26 atoms): 2.0 min (3×3×3 k-mesh, 4 steps) and 5.6 min (16 k-points, 14 steps) on 32 vCPUs.", "VASP, vdW-DF3-opt2 single point with band energies (26 atoms, 50 k-points, bands at 41 k-points): 1.8 min on 32 vCPUs (Intel Xeon).", "Together these used 6.5 vCPU-hours."]}}